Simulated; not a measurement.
{"formula": "Na4AgVCl8", "space_group": "Cmmm", "property": "band gap", "method": {"name": "HSE06, without phonons or spin–orbit coupling", "program": "dft", "known_error": "In our tests on 44 magnetic insulators of 3d metals, HSE06 missed the measured gap, mostly an edge of absorption, by 0.7 eV on average, and was usually too wide."}, "notes": ["Whether the gap is direct is judged in the zone of the magnetic cell, which is twice as large as the crystal's primitive cell and folds its bands.", "HSE06 can hold up moments and open a false gap in a compound that is really a metal, as many with one d electron or a mixed valence are.", "The remaining notes are on the crystal's structure and ground state.", "r²SCAN+U+rVV10 can choose the wrong magnetic order, or give one to a crystal that really has none."], "caution": "The crystal's structure or ground state is in some doubt; see the notes after the results.", "structure": {"cell": {"a": 7.701, "b": 10.896, "c": 7.904}, "sites": [["Na", "8m", 0.25, 0.25, 0.2458], ["Ag", "2a", 0, 0, 0], ["V", "2d", 0, 0, 0.5], ["Cl", "4i", 0, 0.2393, 0], ["Cl", "4j", 0, 0.2255, 0.5], ["Cl", "8o", 0.2212, 0, 0.2885]], "relaxed_in": "r²SCAN+U+rVV10 (U = 1 eV on V)", "starting_structure": "a calculated one, made by putting other elements into a structure from the Materials Project or the Crystallography Open Database and relaxing it with the learned potential PET-OMat"}, "values": {"band_gap_eV": 2.3, "gap_type": "indirect", "least_direct_gap_eV": 2.34, "sizes_of_the_largest_moments_within_atomic_spheres_μB": {"V": 1.77}}, "ground_state": {"method": "r²SCAN+U+rVV10", "program": "dft", "energy_above_hull_meV_per_atom": 8, "band_gap_eV": 1.03, "magnetic_order": "antiferromagnetic", "kind_of_order_is_decided_in_this_method": false}, "notes_on_the_results": {"notes": ["The remaining notes are on the crystal's structure and ground state.", "The magnetic order is undecided, since the lowest states are too close to rank with confidence."]}, "run_times": {"this_property": ["HSE06 single point with band energies (28 atoms, 18 k-points, bands at 6 k-points, spin-polarised): 55 s on 32 vCPUs (Intel Xeon)."]}}